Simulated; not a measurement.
{"title": "First ligand exchange, on TiN(111), with a full layer of O in the places of the next N, and H on one O in three: HfCl₄ binds at O–H and loses Cl as HCl", "sort": "first ligand exchange", "process": "Steps of this sort occur in a precursor's half-cycle of atomic layer deposition. These molecules and this surface are one of many combinations that were calculated for comparison, and need not be a working process.", "equation": "O–H* + HfCl₄ → O–HfCl₃* + HCl", "notation": "A star marks what is bound to the surface.", "surface": "TiN(111), with a full layer of O in the places of the next N, and H on one O in three", "molecules": ["HfCl₄, hafnium tetrachloride", "HCl, hydrogen chloride"], "series": [{"series": "on several surfaces: HfCl₄ binds at X–H and loses Cl as HCl", "what_changes": "the surface", "here": "TiN(111), with a full layer of O in the places of the next N, and H on one O in three"}, {"series": "on TiN(111), with a full layer of O in the places of the next N, and H on one O in three: MCl₄ binds at O–H and loses Cl as HCl", "what_changes": "the central atom M", "here": "Hf"}, {"series": "on TiN(111), with a full layer of O in the places of the next N, and H on one O in three: HfL₄ binds at O–H and loses L as HL", "what_changes": "the ligand L", "here": "Cl"}], "method": {"slab": "The slab was cut from the bulk crystal, with 7 atomic layers, of which 4 are Ti. The lowest 3 are held at the bulk's places. A held layer of O covers its back. The cell has r²SCAN+rVV10's own lattice constants. The full, ordered layer is an idealised ending. For this record DFT relaxed all but the 48 held atoms of the slab's 112 (Ti₄₈N₃₆H₄O₂₄), in a periodic cell of 10.35 by 10.35 Å at 120° (0.93 nm²) that is 27.5 Å high.", "dft": "Plane-wave PAW DFT in our DFT code, with a cutoff of 540 eV (around which the plane waves fade out), a 3×3 mesh of k-points shifted from Γ by 0.5 and 0.5 of a step, Gaussian smearing of 0.2 eV and a dipole correction. Each gas is one molecule in a box, at the same cutoff. Structures were converged on r²SCAN+rVV10's own forces, to 0.03 eV/Å unless a doubt says otherwise, by our optimiser, in which a learned potential only chooses the next point. Each energy is then a single point with a search for lower electronic states, magnetic ones included. The values in rev-vdW-DF2 and RPBE are such single points on r²SCAN+rVV10's structures, and not those methods' own minima or saddles. RPBE has no dispersion term, so can put a state that dispersion binds, as it does a large adsorbed molecule, far too high.", "search": "Paths were searched with the potential PET-MAD (PET-MAD-S 1.6, learned from r²SCAN without spin), with D3(BJ) added. From 6 choices of reacting atoms it relaxed 224 poses with the bonds half made, tried to climb from 32 of them to saddles, and drove the bonds from 20 other starts, and found 22 paths, repeats included. The choices were of these sorts: at an OH bonded to three Ti, with that group's own hydrogen; at an O atom bonded to three Ti, with the proton of a neighbour, an OH bonded to three Ti; at an OH bonded to three Ti, with that group's own hydrogen, from a start that also touches an O atom bonded to three Ti. A second learned potential made 164 further searches for saddles and relaxed 200 poses of the adsorbed gas. The path that is given began as the second potential's proposal. 8 of the lowest paths were then tried in DFT. The record gives one that runs downhill from the gas if there is one, and otherwise the lowest, preferring those without side reactions. Each saddle has a negative curvature in DFT, and was followed down on both sides. A lower path, or another reaction altogether, may exist. Any barrier between the gas and the path's start wasn't searched for in DFT.", "zero_point_terms": "They are harmonic, from the vibrations of 10 atoms at and around the reacting bonds, with all the others held. Each is for r²SCAN+rVV10's own states, and needn't suit a method whose value is between others.", "warnings": "The optimiser's points go through the program's interface for dynamics, which can warn of a trajectory's energy whenever the search jumps to an unrelated structure. A real change of electronic state at a given structure shows against its single point, and is then listed as a doubt."}, "known_errors": ["This sort of step missed our check against measurements. Against 4 measured apparent activation energies, of silanes with silica's OH and of water with Al–CH₃, with zero-point terms added, r²SCAN+rVV10 was off by 0.27 eV on average (31% of their mean size), and too low in 2. On the same structures the error was 0.26 eV (30%) in HSE06-D3(BJ), 0.28 eV (33%) in rev-vdW-DF2, 0.48 eV (56%) in RPBE. Of 5 differences over 0.3 eV between those cases, r²SCAN+rVV10 had the right sign in 3, and was off by 0.45 eV (55%) on average. One reference was measured in supercritical CO₂, and one is our slope through two measured rates. No barrier of a metal precursor, or on a nitride, was checked. As a rough test of energies, one molecule's ligand exchanges in r²SCAN+rVV10 released this share of a whole cycle's measured heat, which includes the film's condensation: 72% for Al₂O₃.", "In 97 random steps of this kind, searched with one potential, a second search with twice the tries found a path more than 0.1 eV lower, or one with no barrier, in 16, where barriers averaged 0.9 eV. Three slower ones hadn't ended, and neither search can find a mechanism that wasn't among its routes.", "On our structures, mostly of non-metals, VASP's single points repeated 133 of r²SCAN+rVV10's barriers to 0.008 eV on average (1% of their mean size), and 159 reaction energies to 0.012 eV (1%). A finer k-mesh moved such values by under 0.01 eV on average (under 1%), and by 0.17 eV at most.", "Energies are electronic ones, extrapolated to no smearing, with no zero-point, thermal or entropy terms and no spin–orbit coupling. They hold for this slab and coverage, and the slab's size wasn't varied for this case."], "doubts": ["Some of these results are doubtful; see the notes after them."], "reacting_bonds": {"site_and_mechanism": "at an OH bonded to three Ti, with that group's own hydrogen", "bonds_to_form": ["H94–Cl114", "Hf113–O93"], "bonds_to_break": ["O93–H94"], "bonds_free_to_break_or_stay": ["Hf113–Cl114"]}, "outcome": "One saddle was found on the path.", "values": [{"quantity": "barrier", "definition": "The energy of the saddle less that of the adsorbed complex. The path itself starts 0.45 eV above the latter, and no barrier between those two was calculated.", "eV": {"r²SCAN+rVV10": 0.76, "rev-vdW-DF2": 0.72, "RPBE": 0.89}, "agreement": "The slab's 2 methods with dispersion span 0.04 eV, or 5% of r²SCAN+rVV10's value.", "zero_point_term_to_add_eV": {"r²SCAN+rVV10": -0.12}}, {"quantity": "saddle's energy from the gas", "definition": "The energy of the saddle less that of the reactants apart. It's negative where the saddle lies below the gas's level.", "eV": {"r²SCAN+rVV10": -0.6, "rev-vdW-DF2": -0.42, "RPBE": 1.09}, "agreement": "The slab's 2 methods with dispersion agree on the sign, and span 0.18 eV, or 30% of r²SCAN+rVV10's value. RPBE, without dispersion, has the opposite sign to r²SCAN+rVV10.", "zero_point_term_to_add_eV": {"r²SCAN+rVV10": -0.1}}, {"quantity": "reverse barrier", "definition": "The energy of the saddle less that of the path's end.", "eV": {"r²SCAN+rVV10": 1.0, "rev-vdW-DF2": 1.0, "RPBE": 1.11}, "agreement": "The slab's 2 methods with dispersion span 0.00 eV, or 0% of r²SCAN+rVV10's value.", "zero_point_term_to_add_eV": {"r²SCAN+rVV10": -0.02}}, {"quantity": "largest rise", "definition": "Each method's own largest rise from one state to a later one, between the reactants and the products, among the states that it calculated. In r²SCAN+rVV10 it's from the adsorbed complex to the saddle.", "eV": {"r²SCAN+rVV10": 0.76, "rev-vdW-DF2": 0.72, "RPBE": 1.09}, "agreement": "The slab's 2 methods with dispersion span 0.04 eV, or 5% of r²SCAN+rVV10's value.", "zero_point_term_to_add_eV": {"r²SCAN+rVV10": -0.12}}, {"quantity": "adsorption energy", "definition": "The energy of the adsorbed complex less that of the reactants apart. It's negative where the gas binds, before it reacts. Only places near the reacting sites were searched.", "eV": {"r²SCAN+rVV10": -1.36, "rev-vdW-DF2": -1.14, "RPBE": 0.2}, "agreement": "The slab's 2 methods with dispersion agree on the sign, and span 0.22 eV, or 16% of r²SCAN+rVV10's value. RPBE, without dispersion, has the opposite sign to r²SCAN+rVV10.", "zero_point_term_to_add_eV": {"r²SCAN+rVV10": 0.02}}, {"quantity": "reaction energy", "definition": "The energy of the products apart less that of the reactants apart. It's negative where the step releases energy. The surface after was relaxed from this path's end, and may not be in its lowest form.", "eV": {"r²SCAN+rVV10": -1.17, "rev-vdW-DF2": -1.0, "RPBE": 0.01}, "agreement": "The slab's 2 methods with dispersion agree on the sign, and span 0.17 eV, or 15% of r²SCAN+rVV10's value.", "zero_point_term_to_add_eV": {"r²SCAN+rVV10": -0.13}}, {"quantity": "reaction energy before anything leaves", "definition": "The energy of the path's end less that of the reactants apart.", "eV": {"r²SCAN+rVV10": -1.61, "rev-vdW-DF2": -1.42, "RPBE": -0.02}, "agreement": "The slab's 2 methods with dispersion agree on the sign, and span 0.19 eV, or 12% of r²SCAN+rVV10's value.", "zero_point_term_to_add_eV": {"r²SCAN+rVV10": -0.08}}, {"quantity": "desorption energy of what leaves", "definition": "The energy of the products apart less that of the path's end. It includes the surface's relaxation afterwards, and no barrier to it was searched for.", "eV": {"r²SCAN+rVV10": 0.44, "rev-vdW-DF2": 0.42, "RPBE": 0.03}, "agreement": "The slab's 2 methods with dispersion agree on the sign, and span 0.02 eV, or 5% of r²SCAN+rVV10's value.", "zero_point_term_to_add_eV": {"r²SCAN+rVV10": -0.05}}], "rate_constants": {"about": "log₁₀ of rates in s⁻¹ over one saddle at one site, by harmonic transition-state theory. Each takes its method's energies, and r²SCAN+rVV10's quantum vibrations of the atoms that the zero-point terms cover, with those under 50 cm⁻¹ raised to that. The spread is that of the methods with dispersion. It isn't the whole error, since tunnelling, other paths, anharmonic motion and the other atoms' entropy are left out. None is given where a barrier is too low for the theory, or from a molecule that the method binds by under 3kT. They haven't been checked against measurements, and aren't rates of growth or etching.", "tables": [{"of": "From the gas over the saddle. It's for a free site and an ideal gas at 1 Torr, and holds while adsorbed molecules mostly desorb again. None is given where they would mostly fill the site.", "rates": [{"celsius": 300, "log10_per_second": {"r²SCAN+rVV10": null, "rev-vdW-DF2": 4.3, "RPBE": -9.0}}, {"celsius": 400, "log10_per_second": {"r²SCAN+rVV10": null, "rev-vdW-DF2": 3.7, "RPBE": -7.6}}]}, {"of": "From the adsorbed complex over the saddle. The molecule can desorb instead, so this doesn't rank gases by how readily they react.", "rates": [{"celsius": 100, "log10_per_second": {"r²SCAN+rVV10": 4.1, "rev-vdW-DF2": 4.6, "RPBE": null}, "spread_in_decades": 0.5}, {"celsius": 200, "log10_per_second": {"r²SCAN+rVV10": 6.0, "rev-vdW-DF2": 6.4, "RPBE": null}, "spread_in_decades": 0.4}, {"celsius": 300, "log10_per_second": {"r²SCAN+rVV10": 7.3, "rev-vdW-DF2": 7.6, "RPBE": null}, "spread_in_decades": 0.3}, {"celsius": 400, "log10_per_second": {"r²SCAN+rVV10": 8.1, "rev-vdW-DF2": 8.4, "RPBE": null}, "spread_in_decades": 0.3}]}, {"of": "Backwards from the path's end over the saddle. The molecule can desorb instead, so this doesn't rank gases by how readily they react.", "rates": [{"celsius": 100, "log10_per_second": {"r²SCAN+rVV10": -1.6, "rev-vdW-DF2": -1.5, "RPBE": null}, "spread_in_decades": 0.1}, {"celsius": 200, "log10_per_second": {"r²SCAN+rVV10": 1.2, "rev-vdW-DF2": 1.3, "RPBE": null}, "spread_in_decades": 0.1}, {"celsius": 300, "log10_per_second": {"r²SCAN+rVV10": 3.0, "rev-vdW-DF2": 3.1, "RPBE": null}, "spread_in_decades": 0.1}, {"celsius": 400, "log10_per_second": {"r²SCAN+rVV10": 4.3, "rev-vdW-DF2": 4.3, "RPBE": null}, "spread_in_decades": 0.0}]}]}, "notes": ["A separate search over sites and conformers found no product of this equation alone that lies more than 0.05 eV below this path's."], "states": {"about": "All of these are r²SCAN+rVV10's, unless a key names another method. An atom's number is its place in the cell, and a bonded neighbour is any atom within about 1.3 times the sum of the covalent radii, which at a saddle can be a mere contact. Energies count from the surface before the step, with any arriving gas far away. An imaginary wavenumber is from DFT's curvature along a direction that the optimiser's model gave, so its size is a lower limit. Stiff vibrations are the harmonic ones above 1300 cm⁻¹, of the atoms around the reacting bonds alone. Where a molecule has no bound empty level, its LUMO is a state of its box. The dipole is the whole cell's, and is positive where its positive end is on top.", "in_order": [{"state": "the surface before the step", "is": "a minimum", "lengths_Å": {"O93–H94": 0.96}, "stiff_vibrations_per_cm": [3807], "bonded_neighbours_Å": {"O93": "H94 0.96, Ti83 2.13, Ti82 2.13, Ti79 2.13", "H94": "O93 0.96"}, "bader_charges_e": {"O93": -1.31, "H94": 0.61}, "work_function_eV": 3.53, "dipole_e_Å": 1.23}, {"state": "the arriving gas", "is": "a molecule of HfCl₄", "lengths_Å": {"Hf113–Cl114": 2.3}, "bonded_neighbours_Å": {"Hf113": "Cl115 2.30, Cl114 2.30, Cl116 2.30, Cl117 2.30", "Cl114": "Hf113 2.30"}, "bader_charges_e": {"Hf113": 2.39, "Cl114": -0.6}, "homo_lumo_gap_eV": {"r²SCAN+rVV10": 5.88}}, {"state": "the adsorbed complex", "is": "a minimum off the path, the lowest that was found with the gas whole, which may lie at another site", "energy_eV": -1.36, "lengths_Å": {"Hf113–Cl114": 2.43, "Hf113–O90": 2.02, "Cl117–H86": 2.05}, "stiff_vibrations_per_cm": [3261], "bonded_neighbours_Å": {"H86": "O85 0.99", "O90": "Hf113 2.02, Ti78 2.13, Ti79 2.15, Ti76 2.16", "Hf113": "O90 2.02, Cl116 2.36, Cl117 2.42, Cl115 2.43, Cl114 2.43", "Cl114": "Hf113 2.43", "Cl117": "Hf113 2.42"}, "bader_charges_e": {"H86": 0.63, "O90": -1.36, "Hf113": 2.5, "Cl114": -0.65, "Cl117": -0.64, "sum over the atoms from the gas": -0.06}, "work_function_eV": 5.6, "dipole_e_Å": 0.16, "other_bonds_since_the_reactants": "O90–Hf113 formed"}, {"state": "the path's start", "is": "a minimum", "energy_eV": -0.91, "lengths_Å": {"H94–Cl114": 1.92, "Hf113–O93": 3.19, "O93–H94": 1.01, "Hf113–Cl114": 2.46}, "other_bonds_since_the_reactants": "O90–Hf113 and O92–Hf113 formed"}, {"state": "the saddle", "is": "a saddle", "energy_eV": -0.6, "lengths_Å": {"H94–Cl114": 1.35, "Hf113–O93": 2.92, "O93–H94": 1.56, "Hf113–Cl114": 2.79}, "angles_deg": {"O93–H94–Cl114": 152, "Hf113–Cl114–H94": 75, "H94–O93–Hf113": 69, "Cl114–Hf113–O93": 59}, "imaginary_wavenumber_per_cm": 110, "stiff_vibrations_per_cm": [2047], "bonded_neighbours_Å": {"O93": "Ti83 2.03, Ti82 2.03, Ti79 2.04", "H94": "Cl114 1.35", "Hf113": "O90 2.20, O92 2.20, Cl117 2.36, Cl115 2.39, Cl116 2.40, Cl114 2.79", "Cl114": "H94 1.35, Hf113 2.79"}, "bader_charges_e": {"O93": -1.3, "H94": 0.43, "Hf113": 2.53, "Cl114": -0.43}, "work_function_eV": 5.53, "dipole_e_Å": 0.2, "other_bonds_since_the_reactants": "O90–Hf113 and O92–Hf113 formed"}, {"state": "the path's end", "is": "a minimum", "energy_eV": -1.61, "lengths_Å": {"H94–Cl114": 1.3, "Hf113–O93": 2.19, "O93–H94": 3.92, "Hf113–Cl114": 5.57}, "stiff_vibrations_per_cm": [2631], "bonded_neighbours_Å": {"O93": "Ti79 2.05, Ti82 2.05, Ti83 2.12, Hf113 2.19", "H94": "Cl114 1.30", "Hf113": "O93 2.19, O92 2.24, O90 2.25, Cl117 2.34, Cl115 2.34, Cl116 2.42", "Cl114": "H94 1.30"}, "bader_charges_e": {"O93": -1.33, "H94": 0.36, "Hf113": 2.56, "Cl114": -0.35}, "work_function_eV": 5.71, "dipole_e_Å": 0.11, "other_bonds_since_the_reactants": "O90–Hf113 and O92–Hf113 formed"}, {"state": "the surface after the step", "is": "a minimum", "lengths_Å": {"Hf113–O93": 2.18}, "bonded_neighbours_Å": {"O93": "Ti82 2.05, Ti79 2.06, Ti83 2.12, Hf113 2.18", "Hf113": "O93 2.18, O90 2.24, O92 2.24, Cl117 2.34, Cl115 2.34, Cl116 2.42"}, "bader_charges_e": {"O93": -1.33, "Hf113": 2.56}, "work_function_eV": 5.58, "dipole_e_Å": 0.18, "other_bonds_since_the_reactants": "O90–Hf113 and O92–Hf113 formed"}, {"state": "the leaving gas", "is": "a molecule of HCl", "lengths_Å": {"H94–Cl114": 1.28}, "stiff_vibrations_per_cm": [2973], "bonded_neighbours_Å": {"H94": "Cl114 1.28", "Cl114": "H94 1.28"}, "bader_charges_e": {"H94": 0.29, "Cl114": -0.29}, "homo_lumo_gap_eV": {"r²SCAN+rVV10": 7.77}}]}, "structures": {"about": "Positions in Å of the reacting groups and the atoms that hold them, with the vacuum along +z. The slab is periodic in its plane, so two bonded atoms may be printed a cell apart. The minima and saddles are r²SCAN+rVV10's.", "the path's start": "Ti79 0.81 7.48 14.23; Ti82 3.49 5.93 14.26; Ti83 3.49 9.02 14.25; O90 0.15 5.92 15.37; O92 2.45 4.55 15.37; O93 2.61 7.50 15.34; H94 2.43 7.65 16.32; Hf113 1.29 5.26 17.20; Cl114 1.31 7.62 17.89; Cl115 -0.91 5.24 18.13; Cl116 1.27 2.90 17.88; Cl117 3.50 5.29 18.13", "the saddle": "Ti79 0.84 7.50 14.23; Ti82 3.49 5.98 14.27; Ti83 3.46 8.96 14.29; O90 0.16 5.94 15.39; O92 2.47 4.57 15.38; O93 2.56 7.46 15.32; H94 2.19 8.08 16.70; Hf113 1.43 5.45 17.11; Cl114 1.44 8.15 17.83; Cl115 -0.62 5.69 18.32; Cl116 1.37 3.17 17.89; Cl117 3.54 5.72 18.13", "the path's end": "Ti79 0.83 7.51 14.22; Ti82 3.50 5.97 14.22; Ti83 3.43 8.93 14.32; O90 0.11 5.97 15.35; O92 2.52 4.58 15.36; O93 2.51 7.35 15.38; H94 2.08 10.85 17.08; Hf113 1.74 5.99 16.91; Cl114 1.43 11.44 18.04; Cl115 0.62 7.68 18.08; Cl116 0.66 4.11 17.99; Cl117 3.75 5.91 18.09"}, "notes_on_the_results": {"doubts": ["The path's start lies 0.45 eV above the adsorbed complex. No path up to it was converged, so a higher saddle may lie there. Or a much easier way may start from that complex."]}, "run_times": ["search for the step's paths with the learned potential PET-MAD and D3(BJ) (117 atoms): 2,832 s on 16 vCPUs (AMD EPYC).", "first guesses at the step's saddles with the learned potential PET-MAD and D3(BJ) (117 atoms): 384 s on 16 vCPUs (AMD EPYC).", "searches for saddles and their ends with a learned potential, and not DFT, 3 runs (117 atoms): 13 to 231 s each on one shared H100.", "turning groups about their bonds, with no energies: 2 s on 4 vCPUs (AMD EPYC).", "relaxations with a learned potential, and not DFT, 2 runs (115 to 117 atoms): 19 to 40 s each on one shared H100.", "checks of the proposed structures with the learned potential PET-MAD and D3(BJ), 2 runs (117 atoms): 32 to 231 s each on 8 vCPUs (AMD EPYC).", "r²SCAN+rVV10 relaxation in our DFT code, with the learned potential PET-MAD choosing the steps, 9 runs (112 to 117 atoms): 194 to 305 s each on 16 vCPUs (AMD EPYC).", "r²SCAN+rVV10 single point in our DFT code, with a search for lower electronic states, 12 runs (112 to 117 atoms): 854 to 1,237 s each on 16 vCPUs (AMD EPYC, Intel Xeon).", "r²SCAN+rVV10 relaxation of a molecule in our DFT code, with the learned potential PET-MAD choosing the steps, 2 runs (2 to 5 atoms): 17 to 32 s each on 8 vCPUs (AMD EPYC).", "r²SCAN+rVV10 single point of a molecule in our DFT code, with a search for lower electronic states, 2 runs (2 to 5 atoms): 26 to 31 s each on 8 vCPUs (AMD EPYC).", "r²SCAN+rVV10 search for saddles and their ends in our DFT code, with the learned potential PET-MAD choosing the steps (117 atoms): 4,758 s on 16 vCPUs (AMD EPYC).", "search for the lowest product with the learned potential PET-MAD and D3(BJ) (117 atoms): 215 s on 16 vCPUs (Intel Xeon).", "rev-vdW-DF2 single point of a molecule in our DFT code, with a search for lower electronic states, 2 runs (2 to 5 atoms): 22 s each on 8 vCPUs (AMD EPYC, Intel Xeon).", "RPBE single point of a molecule in our DFT code, with a search for lower electronic states, 2 runs (2 to 5 atoms): 8 to 11 s each on 8 vCPUs (AMD EPYC, Intel Xeon).", "rev-vdW-DF2 single point in our DFT code, with a search for lower electronic states (112 atoms): 526 s on 16 vCPUs (AMD EPYC).", "RPBE single point in our DFT code, with a search for lower electronic states (112 atoms): 374 s on 16 vCPUs (AMD EPYC).", "rev-vdW-DF2 single points on 4 structures in our DFT code, with a search for lower electronic states (117 atoms): 1,722 s on 16 vCPUs (AMD EPYC).", "RPBE single points on 4 structures in our DFT code, with a search for lower electronic states (117 atoms): 2,083 s on 16 vCPUs (AMD EPYC).", "r²SCAN+rVV10 force constants by finite differences in our DFT code, 5 runs (112 to 117 atoms): 1,293 to 3,535 s each on 16 vCPUs (AMD EPYC, Intel Xeon).", "r²SCAN+rVV10 force constants by finite differences in our DFT code, 2 runs (2 to 5 atoms): 56 to 82 s each on 8 vCPUs (AMD EPYC, Intel Xeon)."]}